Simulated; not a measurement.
{"formula": "Hf2InC", "space_group": "R3m", "property": "electric field gradients and quadrupole couplings", "method": {"name": "r²SCAN", "program": "dft", "known_error": "In our tests on 74 crystals, 83 quadrupole couplings of various elements lay typically 10% from the measured ones, and within 25% four times in five, though small ones can be far off."}, "notes": ["The gradients are for atoms at rest. Vzz is the tensor's principal value of largest size. A coupling is the size of eQVzz/h, for the isotope's tabulated quadrupole moment Q (Stone, IAEA, INDC(NDS)-0833, 2021). A site's number counts its element's sites in the structure's order.", "Spin–orbit coupling is left out, which can move the gradients at and beside Hf and In. In our tests it moved some heavy elements' by next to nothing, and Bi's in Bi₂Se₃ by over half."], "caution": "Some of these results are doubtful; see the notes after them.", "structure": {"cell": {"a": 3.306, "c": 22.325}, "sites": [["Hf", "3a", 0, 0, 0], ["Hf", "3a", 0, 0, 0.2238], ["In", "3a", 0, 0, 0.4455], ["C", "3a", 0, 0, 0.6133]], "relaxed_in": "r²SCAN", "starting_structure": "a calculated one from the Alexandria database"}, "values": {"sites": {"Hf1": {"Vzz_1e21_V_per_m2": 13.7, "asymmetry": 0.0, "isotope": "177Hf", "quadrupole_coupling_size_MHz": 1117, "highest_NQR_line_MHz": 239}, "Hf2": {"Vzz_1e21_V_per_m2": 9.97, "asymmetry": 0.0, "isotope": "177Hf", "quadrupole_coupling_size_MHz": 813, "highest_NQR_line_MHz": 174}, "In": {"Vzz_1e21_V_per_m2": -25.5, "asymmetry": 0.0, "Vzz_axis": "along c", "isotope": "115In", "quadrupole_coupling_size_MHz": 475, "highest_NQR_line_MHz": 79.2}, "C": {"Vzz_1e21_V_per_m2": 0.24, "asymmetry": 0.0}}}, "ground_state": {"method": "r²SCAN", "program": "dft", "energy_above_hull_meV_per_atom": 29, "magnetic_order": "none"}, "notes_on_the_results": {"notes": ["By Löwdin's projections, In's p orbital along the axis of Vzz holds 1.05 electrons, and the two across it 0.63 each on average. These counts move charge from anions to cations, so they compare only between sites with like neighbours, and to about 0.03 electron. In our tests such counts followed large changes of a gradient, but not always those of about 10%.", "At Hf1, Hf2 and C, a coarser mesh of k-points may change the gradient by up to a quarter, or by 0.04 × 10²¹ V/m² where it is small.", "The remaining notes are on the crystal's structure and ground state.", "The crystal lies 29 meV per atom above another structure of this formula, one from the Materials Project in space group P6_3/mmc."]}, "run_times": {"this_property": ["r²SCAN single point with electric field gradients (4 atoms, 15,125 k-points): 46 s on 16 vCPUs (Intel Xeon).", "r²SCAN single point with electric field gradients (4 atoms, 6,250 k-points): 86 s on 4 vCPUs (Intel Xeon).", "r²SCAN single point (4 atoms, 3,200 k-points): 60 s on 4 vCPUs (Intel Xeon).", "Together these used 22 vCPU-minutes."]}}